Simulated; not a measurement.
{"formula": "Ti2Co", "space_group": "Cmcm", "property": "electric field gradients and quadrupole couplings", "method": {"name": "r²SCAN", "program": "dft", "known_error": "In our tests on 74 crystals, none a known magnet or with a U, 83 quadrupole couplings lay typically 10% from the measured ones, but small ones can be far off, and in four salts with nearly degenerate d orbitals Fe's Mössbauer splittings were mostly 1.6 to 3 times too large."}, "notes": ["The gradients are for atoms at rest. Vzz is the tensor's principal value of largest size. A coupling is the size of eQVzz/h, for the isotope's tabulated quadrupole moment Q (Stone, IAEA, INDC(NDS)-0833, 2021). A site's number counts its element's sites in the structure's order.", "The gradients are those of the magnetic state, whose order, uneven filling of the orbitals or slight distortion can give a site a gradient or an asymmetry that the structure's symmetry forbids. Where it makes a site's atoms differ, the largest is given. An NQR line leaves out the hyperfine field of that order, which would split it.", "The remaining notes are on the crystal's structure and ground state.", "r²SCAN puts the magnetic metals Cr, Fe and Co too low in energy beside many of their compounds, so one that has been made can seem unstable, most of all where that element is among its competing phases.", "r²SCAN can give a metal moments that are too large, or that the real one lacks, and can choose the wrong order."], "caution": "Some of these results are doubtful; see the notes after them.", "structure": {"cell": {"a": 3.073, "b": 13.216, "c": 4.283}, "sites": [["Ti", "4c", 0, 0.0779, 0.25], ["Ti", "4c", 0, 0.7631, 0.25], ["Co", "4c", 0, 0.4216, 0.25]], "relaxed_in": "r²SCAN", "starting_structure": "a calculated one from the Open Quantum Materials Database"}, "values": {"sites": {"Ti1": {"Vzz_1e21_V_per_m2": 0.51, "asymmetry": 0.97, "isotope": "49Ti", "quadrupole_coupling_size_MHz": 3.08, "highest_NQR_line_MHz": 0.592}, "Ti2": {"Vzz_1e21_V_per_m2": 3.66, "asymmetry": 0.34, "isotope": "49Ti", "quadrupole_coupling_size_MHz": 21.9, "highest_NQR_line_MHz": 4.63}, "Co": {"Vzz_1e21_V_per_m2": 1.61, "asymmetry": 0.33, "Vzz_axis": "along a", "isotope": "59Co", "quadrupole_coupling_size_MHz": 16.4, "highest_NQR_line_MHz": 3.47}}}, "ground_state": {"method": "r²SCAN", "program": "dft", "energy_above_hull_meV_per_atom": 43, "magnetic_order": "ferrimagnetic"}, "notes_on_the_results": {"notes": ["By Löwdin's projections, Co's d orbitals hold 7.80 electrons, and dxy + dx²−y² − (dxz + dyz)/2 − dz² is +0.02, with z along the axis of Vzz. These counts move charge from anions to cations, so they compare only between sites with like neighbours, and to about 0.03 electron. A positive imbalance makes Vzz more positive, but uneven p orbitals, which aren't counted, often outweigh it.", "At Ti1 and Ti2, a coarser mesh of k-points may change the gradient by up to a quarter, or by 0.04 × 10²¹ V/m² where it is small.", "Where the asymmetry is near 1, Vzz's sign and axis say little.", "The remaining notes are on the crystal's structure and ground state.", "Another structure of this formula, one built by analogy with a form of Ti₂Rh, in space group I4/mmm, lies 29 meV per atom below the crystal."]}, "run_times": {"this_property": ["r²SCAN single point with electric field gradients, 2 runs (6 atoms, spin-polarised): 64 s (2,304 k-points) and 2.2 min (4,800 k-points) on 16 vCPUs (Intel Xeon).", "r²SCAN single point (6 atoms, 1,080 k-points, spin-polarised): 1.8 min on 4 vCPUs (Intel Xeon).", "Together these used 59 vCPU-minutes."]}}